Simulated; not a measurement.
{"formula": "ThFe4Al8", "space_group": "I4/mmm", "property": "Bader charges", "method": {"name": "r²SCAN, with Bader's analysis of the density", "program": "our DFT code", "known_error": "In our tests on over 100 crystals, our DFT code's and VASP's mean charges of an element differed by 0.01 e in the median, and by about 0.3 e at most, in perchlorates, where our DFT code's match a calculation with all the electrons."}, "notes": ["Sites are numbered by element in the order of the structure's list, and are given only where an element's atoms differ by 0.05 e or more.", "A Bader charge is not an oxidation state: in a salt it's usually smaller, and in an alloy it also counts how the atoms share the space.", "Our own script averages the atoms' charges, and gives any maximum of the density on a bond between two like atoms of a non-metal or metalloid to those atoms.", "Electrons between the atoms, as in an electride, count as an atom's unless the density has a maximum there.", "The values leave out spin–orbit coupling.", "The remaining notes are on the crystal's structure and ground state.", "r²SCAN can give a metal moments that are too large, or that the real one lacks, and can choose the wrong order."], "structure": {"cell": {"a": 8.841, "c": 5.008}, "sites": [["Th", "2a", 0, 0, 0], ["Fe", "8f", 0.25, 0.25, 0.25], ["Al", "8i", 0.3477, 0, 0], ["Al", "8j", 0.275, 0.5, 0]], "relaxed_in": "r²SCAN", "starting_structure": "a calculated one from the Materials Project"}, "values": {"mean_charges_e": {"Th": 1.43, "Fe": -1.52, "Al": 0.58}, "charges_of_unlike_sites_e": {"Al1": 0.47, "Al2": 0.69}, "mean_basin_volumes_Å3": {"Th": 22.0, "Fe": 18.6, "Al": 12.4}}, "ground_state": {"method": "r²SCAN", "program": "our DFT code", "energy_above_hull_meV_per_atom": 0, "magnetic_order": "antiferromagnetic"}, "run_times": {"this_property": ["Our DFT code, r²SCAN single point with Bader charges (13 atoms, 500 k-points, spin-polarised): 40 s on 16 vCPUs (AMD EPYC)."]}}